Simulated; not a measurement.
{"series": "Core levels after adsorption of the compounds MMe3 on hydroxylated anatase TiO₂(001), with 4.7 terminal OH per nm²", "what_changes": "the central atom M", "about": "These values are gathered from the members' own records, and the series may have further members that aren't given here. A pair of members is compared in the methods that have both. The methods disagree on it if two put it in opposite orders, each by more than any stated margin, and it's otherwise too close to tell if one is within that margin. Signs are counted likewise. A percentage is null where the mean size is within the margin. Agreement between methods doesn't show that they're right.", "quantities": [{"quantity": "shift of the named atom's line from the free molecule's, in eV", "methods_and_checks": ["Plane-wave PAW DFT in VASP 6.6.1, as the difference of total energies with and without a core hole, corrected on a surface for the hole's periodic images. Each functional takes the same structure, which r²SCAN+rVV10 in our DFT code relaxed, mostly from a learned potential's proposal. Each element's binding energies are tied to one measured line, so the functionals' agreement on their size shows little, and it's their changes between members that test them. The runs have a frozen core, and on our test molecules r²SCAN's 2p shifts of Al, Si, P and S were on average 6 to 7% larger than all-electron PySCF's, by up to 0.6 eV, and some metals' were off by as large a share or more. A small shift whose initial- and final-state parts nearly cancel can be off by a larger one. A member with unlike atoms of an element gives the sort that its note names. Unless the quantity names an element, that atom can be of another element from one member to the next, as the one that binds comes first. Outside metals each face has its own zero, its vacuum level, so a change of binding energy between faces includes that of their potentials, and spectra wouldn't show it as it stands. Members can differ in their site and coverage, and their own records have the known errors."], "members": [{"member": "AlMe3", "note": "2p3/2 of Al in AlMe3, bonded to 3 C, and to O of the surface; counted from free AlMe3's Al bonded to 3 C; its sort is unchecked against measurements", "r²SCAN": -1.96, "HSE06": -1.98, "PBEsol": -2.01}, {"member": "GaMe3", "note": "2p3/2 of Ga in GaMe3, bonded to 3 C, and to O of the surface; counted from free GaMe3's Ga bonded to 3 C; its sort is unchecked against measurements", "r²SCAN": -1.63, "HSE06": -1.62, "PBEsol": -1.65}, {"member": "InMe3", "note": "3d5/2 of In in InMe3, bonded to 3 C, and to O of the surface; counted from free InMe3's In bonded to 3 C; its sort is unchecked against measurements", "r²SCAN": -1.4, "HSE06": -1.39, "PBEsol": -1.42}], "agreement": {"margin": 0.1, "all methods": {"on_each_member's_sign": {"agree": 3, "disagree": 0}, "on_each_pair's_order": {"agree": 3, "disagree": 0}}, "HSE06 against r²SCAN": {"on_each_member's_sign": {"agree": 3, "disagree": 0}, "on_each_pair's_order": {"agree": 3, "disagree": 0}, "mean_difference": 0.0, "mean_absolute_difference_as_percent_of_the_mean_size": 0.8, "mean_absolute_difference_in_changes_between_members_as_percent_of_their_mean_size": 5.4}, "PBEsol against r²SCAN": {"on_each_member's_sign": {"agree": 3, "disagree": 0}, "on_each_pair's_order": {"agree": 3, "disagree": 0}, "mean_difference": -0.03, "mean_absolute_difference_as_percent_of_the_mean_size": 1.8, "mean_absolute_difference_in_changes_between_members_as_percent_of_their_mean_size": 5.4}}}, {"quantity": "C 1s binding energy from the clean face's vacuum level, in eV", "methods_and_checks": ["Plane-wave PAW DFT in VASP 6.6.1, as the difference of total energies with and without a core hole, corrected on a surface for the hole's periodic images. Each functional takes the same structure, which r²SCAN+rVV10 in our DFT code relaxed, mostly from a learned potential's proposal. Each element's binding energies are tied to one measured line, so the functionals' agreement on their size shows little, and it's their changes between members that test them. The runs have a frozen core, and on our test molecules r²SCAN's 2p shifts of Al, Si, P and S were on average 6 to 7% larger than all-electron PySCF's, by up to 0.6 eV, and some metals' were off by as large a share or more. A small shift whose initial- and final-state parts nearly cancel can be off by a larger one. A member with unlike atoms of an element gives the sort that its note names. Unless the quantity names an element, that atom can be of another element from one member to the next, as the one that binds comes first. Outside metals each face has its own zero, its vacuum level, so a change of binding energy between faces includes that of their potentials, and spectra wouldn't show it as it stands. Members can differ in their site and coverage, and their own records have the known errors."], "members": [{"member": "AlMe3", "note": "1s of C in AlMe3, bonded to 3 H and Al; its sort is unchecked against measurements", "r²SCAN": 288.05, "HSE06": 288.09, "PBEsol": 288.14}, {"member": "GaMe3", "note": "1s of C in GaMe3, bonded to 3 H and Ga; its sort is unchecked against measurements", "r²SCAN": 288.52, "HSE06": 288.54, "PBEsol": 288.61}, {"member": "InMe3", "note": "1s of C in InMe3, bonded to 3 H and In; its sort is unchecked against measurements", "r²SCAN": 288.5, "HSE06": 288.55, "PBEsol": 288.62}], "agreement": {"margin": 0.1, "all methods": {"on_each_member's_sign": {"agree": 3, "disagree": 0}, "on_each_pair's_order": {"agree": 2, "disagree": 0, "too_close_to_tell": 1}}, "HSE06 against r²SCAN": {"on_each_member's_sign": {"agree": 3, "disagree": 0}, "on_each_pair's_order": {"agree": 2, "disagree": 0, "too_close_to_tell": 1}, "mean_difference": 0.0367, "mean_absolute_difference_as_percent_of_the_mean_size": 0.0, "mean_absolute_difference_in_changes_between_members_as_percent_of_their_mean_size": 6.4}, "PBEsol against r²SCAN": {"on_each_member's_sign": {"agree": 3, "disagree": 0}, "on_each_pair's_order": {"agree": 2, "disagree": 0, "too_close_to_tell": 1}, "mean_difference": 0.1, "mean_absolute_difference_as_percent_of_the_mean_size": 0.0, "mean_absolute_difference_in_changes_between_members_as_percent_of_their_mean_size": 6.4}}}, {"quantity": "shift from the substrate's own line, of a surface atom that the species has changed, in eV", "methods_and_checks": ["Plane-wave PAW DFT in VASP 6.6.1, as the difference of total energies with and without a core hole, corrected on a surface for the hole's periodic images. Each functional takes the same structure, which r²SCAN+rVV10 in our DFT code relaxed, mostly from a learned potential's proposal. Each element's binding energies are tied to one measured line, so the functionals' agreement on their size shows little, and it's their changes between members that test them. The runs have a frozen core, and on our test molecules r²SCAN's 2p shifts of Al, Si, P and S were on average 6 to 7% larger than all-electron PySCF's, by up to 0.6 eV, and some metals' were off by as large a share or more. A small shift whose initial- and final-state parts nearly cancel can be off by a larger one. A member with unlike atoms of an element gives the sort that its note names. Unless the quantity names an element, that atom can be of another element from one member to the next, as the one that binds comes first. Outside metals each face has its own zero, its vacuum level, so a change of binding energy between faces includes that of their potentials, and spectra wouldn't show it as it stands. Members can differ in their site and coverage, and their own records have the known errors."], "members": [{"member": "AlMe3", "note": "1s of surface O bonded to H and Ti, and to Al of the species; its sort is unchecked against measurements", "r²SCAN": 1.2, "HSE06": 1.11, "PBEsol": 1.13}, {"member": "GaMe3", "note": "1s of surface O bonded to H and Ti, and to Ga of the species; its sort is unchecked against measurements", "r²SCAN": 0.88, "HSE06": 0.8, "PBEsol": 0.83}, {"member": "InMe3", "note": "1s of surface O bonded to H and Ti, and to In of the species; its sort is unchecked against measurements", "r²SCAN": 0.79, "HSE06": 0.71, "PBEsol": 0.74}], "agreement": {"margin": 0.1, "all methods": {"on_each_member's_sign": {"agree": 3, "disagree": 0}, "on_each_pair's_order": {"agree": 2, "disagree": 0, "too_close_to_tell": 1}}, "HSE06 against r²SCAN": {"on_each_member's_sign": {"agree": 3, "disagree": 0}, "on_each_pair's_order": {"agree": 2, "disagree": 0, "too_close_to_tell": 1}, "mean_difference": -0.0833, "mean_absolute_difference_as_percent_of_the_mean_size": 8.7, "mean_absolute_difference_in_changes_between_members_as_percent_of_their_mean_size": 2.4}, "PBEsol against r²SCAN": {"on_each_member's_sign": {"agree": 3, "disagree": 0}, "on_each_pair's_order": {"agree": 2, "disagree": 0, "too_close_to_tell": 1}, "mean_difference": -0.0567, "mean_absolute_difference_as_percent_of_the_mean_size": 5.9, "mean_absolute_difference_in_changes_between_members_as_percent_of_their_mean_size": 4.9}}}]}